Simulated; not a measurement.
{"series": "dissociative adsorption, as the face changes (reaction: SiCl₃CH₃(g) → SiCl₂CH₃* + Cl*; crystal: 4H-SiC; cover of the other sites: H; site: an atom of a step's edge and a top atom bonded to it)", "what_changes": "the face", "about": "These values are gathered from the members' own records, and the series may have further members that aren't given here. A pair of members is compared in the methods that have both. The methods disagree on it if two put it in opposite orders, each by more than any stated margin, and it's otherwise too close to tell if one is within that margin. Signs are counted likewise. A percentage is null where the mean size is within the margin. Agreement between methods doesn't show that they're right.", "quantities": [{"quantity": "the barrier from the lowest earlier minimum on the surface to the saddle, in eV", "methods_and_checks": ["Plane-wave PAW DFT on slabs in the DFT code, with no zero-point terms. A learned potential proposed the structures, r²SCAN+rVV10 converged them, and any other method is a single point on those. This sort of step missed our check against measurements. Against 3 measured activation energies of hydrides' and HCl's sticking on Si(001) and Ge(001), with zero-point terms added and the lowest of our mechanisms for each, r²SCAN+rVV10 was off by 0.33 eV on average (98% of their mean size), and too low in each. On the same structures the error was 0.26 eV (77%) in HSE06-D3(BJ), 0.21 eV (62%) in rev-vdW-DF2, 0.19 eV (57%) in RPBE. An apparent activation energy of sticking is only a rough measure of the saddle's energy from the gas. RPBE has no dispersion term, so can put a state that dispersion binds, as it does a large adsorbed molecule, far too high. The methods' agreement is therefore also counted without it."], "members": [{"member": "(000-1) with bilayer steps, at an atom of a step's edge and a top atom bonded to it (bare Si and bare C)", "r²SCAN+rVV10": 0.19, "HSE06-D3(BJ)": 0.12, "rev-vdW-DF2": 0.18, "RPBE": 0.46, "ωB97M-V": 0.15}, {"member": "(0001) with bilayer steps, at an atom of a step's edge and a top atom bonded to it (bare C and bare Si)", "r²SCAN+rVV10": 0.38, "HSE06-D3(BJ)": 0.3, "rev-vdW-DF2": 0.34, "RPBE": 0.63, "ωB97M-V": 0.41}], "agreement": {"margin": 0.03, "all methods but RPBE": {"on_each_member's_sign": {"agree": 2, "disagree": 0}, "on_each_pair's_order": {"agree": 1, "disagree": 0}}, "all methods": {"on_each_member's_sign": {"agree": 2, "disagree": 0}, "on_each_pair's_order": {"agree": 1, "disagree": 0}}, "HSE06-D3(BJ) against r²SCAN+rVV10": {"on_each_member's_sign": {"agree": 2, "disagree": 0}, "on_each_pair's_order": {"agree": 1, "disagree": 0}, "mean_difference": -0.075, "mean_absolute_difference_as_percent_of_the_mean_size": 26.3, "mean_absolute_difference_in_changes_between_members_as_percent_of_their_mean_size": 5.3}, "rev-vdW-DF2 against r²SCAN+rVV10": {"on_each_member's_sign": {"agree": 2, "disagree": 0}, "on_each_pair's_order": {"agree": 1, "disagree": 0}, "mean_difference": -0.025, "mean_absolute_difference_as_percent_of_the_mean_size": 8.8, "mean_absolute_difference_in_changes_between_members_as_percent_of_their_mean_size": 15.8}, "ωB97M-V against r²SCAN+rVV10": {"on_each_member's_sign": {"agree": 2, "disagree": 0}, "on_each_pair's_order": {"agree": 1, "disagree": 0}, "mean_difference": -0.005, "mean_absolute_difference_as_percent_of_the_mean_size": 12.3, "mean_absolute_difference_in_changes_between_members_as_percent_of_their_mean_size": 36.8}, "RPBE against r²SCAN+rVV10": {"on_each_member's_sign": {"agree": 2, "disagree": 0}, "on_each_pair's_order": {"agree": 1, "disagree": 0}, "mean_difference": 0.26, "mean_absolute_difference_as_percent_of_the_mean_size": 91.2, "mean_absolute_difference_in_changes_between_members_as_percent_of_their_mean_size": 10.5}}}, {"quantity": "the largest rise on the whole way from the reactants to the products, any desorption included, in eV", "methods_and_checks": ["Plane-wave PAW DFT on slabs in the DFT code, with no zero-point terms. A learned potential proposed the structures, r²SCAN+rVV10 converged them, and any other method is a single point on those. This sort of step missed our check against measurements. Against 3 measured activation energies of hydrides' and HCl's sticking on Si(001) and Ge(001), with zero-point terms added and the lowest of our mechanisms for each, r²SCAN+rVV10 was off by 0.33 eV on average (98% of their mean size), and too low in each. On the same structures the error was 0.26 eV (77%) in HSE06-D3(BJ), 0.21 eV (62%) in rev-vdW-DF2, 0.19 eV (57%) in RPBE. An apparent activation energy of sticking is only a rough measure of the saddle's energy from the gas. RPBE has no dispersion term, so can put a state that dispersion binds, as it does a large adsorbed molecule, far too high. The methods' agreement is therefore also counted without it."], "members": [{"member": "(000-1) with bilayer steps, at an atom of a step's edge and a top atom bonded to it (bare Si and bare C)", "r²SCAN+rVV10": 0.19, "HSE06-D3(BJ)": 0.12, "rev-vdW-DF2": 0.18, "RPBE": 0.62, "ωB97M-V": 0.15}, {"member": "(0001) with bilayer steps, at an atom of a step's edge and a top atom bonded to it (bare C and bare Si)", "r²SCAN+rVV10": 0.38, "HSE06-D3(BJ)": 0.3, "rev-vdW-DF2": 0.34, "RPBE": 0.78, "ωB97M-V": 0.41}], "agreement": {"margin": 0.03, "all methods but RPBE": {"on_each_member's_sign": {"agree": 2, "disagree": 0}, "on_each_pair's_order": {"agree": 1, "disagree": 0}}, "all methods": {"on_each_member's_sign": {"agree": 2, "disagree": 0}, "on_each_pair's_order": {"agree": 1, "disagree": 0}}, "HSE06-D3(BJ) against r²SCAN+rVV10": {"on_each_member's_sign": {"agree": 2, "disagree": 0}, "on_each_pair's_order": {"agree": 1, "disagree": 0}, "mean_difference": -0.075, "mean_absolute_difference_as_percent_of_the_mean_size": 26.3, "mean_absolute_difference_in_changes_between_members_as_percent_of_their_mean_size": 5.3}, "rev-vdW-DF2 against r²SCAN+rVV10": {"on_each_member's_sign": {"agree": 2, "disagree": 0}, "on_each_pair's_order": {"agree": 1, "disagree": 0}, "mean_difference": -0.025, "mean_absolute_difference_as_percent_of_the_mean_size": 8.8, "mean_absolute_difference_in_changes_between_members_as_percent_of_their_mean_size": 15.8}, "ωB97M-V against r²SCAN+rVV10": {"on_each_member's_sign": {"agree": 2, "disagree": 0}, "on_each_pair's_order": {"agree": 1, "disagree": 0}, "mean_difference": -0.005, "mean_absolute_difference_as_percent_of_the_mean_size": 12.3, "mean_absolute_difference_in_changes_between_members_as_percent_of_their_mean_size": 36.8}, "RPBE against r²SCAN+rVV10": {"on_each_member's_sign": {"agree": 2, "disagree": 0}, "on_each_pair's_order": {"agree": 1, "disagree": 0}, "mean_difference": 0.415, "mean_absolute_difference_as_percent_of_the_mean_size": 145.6, "mean_absolute_difference_in_changes_between_members_as_percent_of_their_mean_size": 15.8}}}, {"quantity": "the saddle's energy from the gas, in eV", "methods_and_checks": ["Plane-wave PAW DFT on slabs in the DFT code, with no zero-point terms. A learned potential proposed the structures, r²SCAN+rVV10 converged them, and any other method is a single point on those. This sort of step missed our check against measurements. Against 3 measured activation energies of hydrides' and HCl's sticking on Si(001) and Ge(001), with zero-point terms added and the lowest of our mechanisms for each, r²SCAN+rVV10 was off by 0.33 eV on average (98% of their mean size), and too low in each. On the same structures the error was 0.26 eV (77%) in HSE06-D3(BJ), 0.21 eV (62%) in rev-vdW-DF2, 0.19 eV (57%) in RPBE. An apparent activation energy of sticking is only a rough measure of the saddle's energy from the gas. RPBE has no dispersion term, so can put a state that dispersion binds, as it does a large adsorbed molecule, far too high. The methods' agreement is therefore also counted without it."], "members": [{"member": "(000-1) with bilayer steps, at an atom of a step's edge and a top atom bonded to it (bare Si and bare C)", "r²SCAN+rVV10": -0.35, "HSE06-D3(BJ)": -0.59, "rev-vdW-DF2": -0.34, "RPBE": 0.62, "ωB97M-V": -0.5}, {"member": "(0001) with bilayer steps, at an atom of a step's edge and a top atom bonded to it (bare C and bare Si)", "r²SCAN+rVV10": -0.34, "HSE06-D3(BJ)": -0.61, "rev-vdW-DF2": -0.34, "RPBE": 0.78, "ωB97M-V": -0.45}], "agreement": {"margin": 0.03, "all methods but RPBE": {"on_each_member's_sign": {"agree": 2, "disagree": 0}, "on_each_pair's_order": {"agree": 0, "disagree": 0, "too_close_to_tell": 1}}, "all methods": {"on_each_member's_sign": {"agree": 0, "disagree": 2}, "on_each_pair's_order": {"agree": 0, "disagree": 0, "too_close_to_tell": 1}}, "HSE06-D3(BJ) against r²SCAN+rVV10": {"on_each_member's_sign": {"agree": 2, "disagree": 0}, "on_each_pair's_order": {"agree": 0, "disagree": 0, "too_close_to_tell": 1}, "mean_difference": -0.255, "mean_absolute_difference_as_percent_of_the_mean_size": 73.9, "mean_absolute_difference_in_changes_between_members_as_percent_of_their_mean_size": null}, "rev-vdW-DF2 against r²SCAN+rVV10": {"on_each_member's_sign": {"agree": 2, "disagree": 0}, "on_each_pair's_order": {"agree": 0, "disagree": 0, "too_close_to_tell": 1}, "mean_difference": 0.005, "mean_absolute_difference_as_percent_of_the_mean_size": 1.4, "mean_absolute_difference_in_changes_between_members_as_percent_of_their_mean_size": null}, "ωB97M-V against r²SCAN+rVV10": {"on_each_member's_sign": {"agree": 2, "disagree": 0}, "on_each_pair's_order": {"agree": 0, "disagree": 0, "too_close_to_tell": 1}, "mean_difference": -0.13, "mean_absolute_difference_as_percent_of_the_mean_size": 37.7, "mean_absolute_difference_in_changes_between_members_as_percent_of_their_mean_size": null}, "RPBE against r²SCAN+rVV10": {"on_each_member's_sign": {"agree": 0, "disagree": 2}, "on_each_pair's_order": {"agree": 0, "disagree": 0, "too_close_to_tell": 1}, "mean_difference": 1.04, "mean_absolute_difference_as_percent_of_the_mean_size": 302.9, "mean_absolute_difference_in_changes_between_members_as_percent_of_their_mean_size": null}}}, {"quantity": "the adsorption energy, in eV", "methods_and_checks": ["Plane-wave PAW DFT on slabs in the DFT code, with no zero-point terms. A learned potential proposed the structures, r²SCAN+rVV10 converged them, and any other method is a single point on those. This sort of step missed our check against measurements. Against 3 measured activation energies of hydrides' and HCl's sticking on Si(001) and Ge(001), with zero-point terms added and the lowest of our mechanisms for each, r²SCAN+rVV10 was off by 0.33 eV on average (98% of their mean size), and too low in each. On the same structures the error was 0.26 eV (77%) in HSE06-D3(BJ), 0.21 eV (62%) in rev-vdW-DF2, 0.19 eV (57%) in RPBE. An apparent activation energy of sticking is only a rough measure of the saddle's energy from the gas. RPBE has no dispersion term, so can put a state that dispersion binds, as it does a large adsorbed molecule, far too high. The methods' agreement is therefore also counted without it."], "members": [{"member": "(000-1) with bilayer steps, at an atom of a step's edge and a top atom bonded to it (bare Si and bare C)", "r²SCAN+rVV10": -0.54, "HSE06-D3(BJ)": -0.71, "rev-vdW-DF2": -0.52, "RPBE": 0.15, "ωB97M-V": -0.65}, {"member": "(0001) with bilayer steps, at an atom of a step's edge and a top atom bonded to it (bare C and bare Si)", "r²SCAN+rVV10": -0.73, "HSE06-D3(BJ)": -0.91, "rev-vdW-DF2": -0.68, "RPBE": 0.15, "ωB97M-V": -0.85}], "agreement": {"margin": 0.03, "all methods but RPBE": {"on_each_member's_sign": {"agree": 2, "disagree": 0}, "on_each_pair's_order": {"agree": 1, "disagree": 0}}, "all methods": {"on_each_member's_sign": {"agree": 0, "disagree": 2}, "on_each_pair's_order": {"agree": 0, "disagree": 0, "too_close_to_tell": 1}}, "HSE06-D3(BJ) against r²SCAN+rVV10": {"on_each_member's_sign": {"agree": 2, "disagree": 0}, "on_each_pair's_order": {"agree": 1, "disagree": 0}, "mean_difference": -0.175, "mean_absolute_difference_as_percent_of_the_mean_size": 27.6, "mean_absolute_difference_in_changes_between_members_as_percent_of_their_mean_size": 5.3}, "rev-vdW-DF2 against r²SCAN+rVV10": {"on_each_member's_sign": {"agree": 2, "disagree": 0}, "on_each_pair's_order": {"agree": 1, "disagree": 0}, "mean_difference": 0.035, "mean_absolute_difference_as_percent_of_the_mean_size": 5.5, "mean_absolute_difference_in_changes_between_members_as_percent_of_their_mean_size": 15.8}, "ωB97M-V against r²SCAN+rVV10": {"on_each_member's_sign": {"agree": 2, "disagree": 0}, "on_each_pair's_order": {"agree": 1, "disagree": 0}, "mean_difference": -0.115, "mean_absolute_difference_as_percent_of_the_mean_size": 18.1, "mean_absolute_difference_in_changes_between_members_as_percent_of_their_mean_size": 5.3}, "RPBE against r²SCAN+rVV10": {"on_each_member's_sign": {"agree": 0, "disagree": 2}, "on_each_pair's_order": {"agree": 0, "disagree": 0, "too_close_to_tell": 1}, "mean_difference": 0.785, "mean_absolute_difference_as_percent_of_the_mean_size": 123.6, "mean_absolute_difference_in_changes_between_members_as_percent_of_their_mean_size": 100.0}}}, {"quantity": "the reaction energy, in eV", "methods_and_checks": ["Plane-wave PAW DFT on slabs in the DFT code, with no zero-point terms. A learned potential proposed the structures, r²SCAN+rVV10 converged them, and any other method is a single point on those. This sort of step missed our check against measurements. Against 3 measured activation energies of hydrides' and HCl's sticking on Si(001) and Ge(001), with zero-point terms added and the lowest of our mechanisms for each, r²SCAN+rVV10 was off by 0.33 eV on average (98% of their mean size), and too low in each. On the same structures the error was 0.26 eV (77%) in HSE06-D3(BJ), 0.21 eV (62%) in rev-vdW-DF2, 0.19 eV (57%) in RPBE. An apparent activation energy of sticking is only a rough measure of the saddle's energy from the gas. RPBE has no dispersion term, so can put a state that dispersion binds, as it does a large adsorbed molecule, far too high. The methods' agreement is therefore also counted without it."], "members": [{"member": "(000-1) with bilayer steps, at an atom of a step's edge and a top atom bonded to it (bare Si and bare C)", "r²SCAN+rVV10": -3.23, "HSE06-D3(BJ)": -3.58, "rev-vdW-DF2": -3.08, "RPBE": -1.79, "ωB97M-V": -3.49}, {"member": "(0001) with bilayer steps, at an atom of a step's edge and a top atom bonded to it (bare C and bare Si)", "r²SCAN+rVV10": -1.96, "HSE06-D3(BJ)": -2.32, "rev-vdW-DF2": -1.87, "RPBE": -0.48, "ωB97M-V": -2.23}], "agreement": {"margin": 0.03, "all methods but RPBE": {"on_each_member's_sign": {"agree": 2, "disagree": 0}, "on_each_pair's_order": {"agree": 1, "disagree": 0}}, "all methods": {"on_each_member's_sign": {"agree": 2, "disagree": 0}, "on_each_pair's_order": {"agree": 1, "disagree": 0}}, "HSE06-D3(BJ) against r²SCAN+rVV10": {"on_each_member's_sign": {"agree": 2, "disagree": 0}, "on_each_pair's_order": {"agree": 1, "disagree": 0}, "mean_difference": -0.355, "mean_absolute_difference_as_percent_of_the_mean_size": 13.7, "mean_absolute_difference_in_changes_between_members_as_percent_of_their_mean_size": 0.8}, "rev-vdW-DF2 against r²SCAN+rVV10": {"on_each_member's_sign": {"agree": 2, "disagree": 0}, "on_each_pair's_order": {"agree": 1, "disagree": 0}, "mean_difference": 0.12, "mean_absolute_difference_as_percent_of_the_mean_size": 4.6, "mean_absolute_difference_in_changes_between_members_as_percent_of_their_mean_size": 4.7}, "ωB97M-V against r²SCAN+rVV10": {"on_each_member's_sign": {"agree": 2, "disagree": 0}, "on_each_pair's_order": {"agree": 1, "disagree": 0}, "mean_difference": -0.265, "mean_absolute_difference_as_percent_of_the_mean_size": 10.2, "mean_absolute_difference_in_changes_between_members_as_percent_of_their_mean_size": 0.8}, "RPBE against r²SCAN+rVV10": {"on_each_member's_sign": {"agree": 2, "disagree": 0}, "on_each_pair's_order": {"agree": 1, "disagree": 0}, "mean_difference": 1.46, "mean_absolute_difference_as_percent_of_the_mean_size": 56.3, "mean_absolute_difference_in_changes_between_members_as_percent_of_their_mean_size": 3.1}}}]}